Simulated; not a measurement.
{"series": "The resistance that guests add to the Σ7 (321)[-111] symmetric tilt boundary of Rh (fcc)", "what_changes": "the guest", "about": "These values are gathered from the members' own records, and the series may have further members that aren't given here. A pair of members is compared in the methods that have both. The methods disagree on it if two put it in opposite orders, each by more than any stated margin, and it's otherwise too close to tell if one is within that margin. Signs are counted likewise. A percentage is null where the mean size is within the margin. Agreement between methods doesn't show that they're right.", "quantities": [{"quantity": "the added specific resistance at 1.23 guests per nm², in fΩ m²", "methods_and_checks": [{"for": ["Ag", "Al", "B", "C", "Cl", "Cu", "F", "H", "Mg", "Mo", "N", "O", "P", "Ru", "S", "Si", "Sn", "Ta", "Ti", "W", "Zn"], "about": "Landauer transmission from plane-wave DFT, in r²SCAN, PBEsol and LAK (the meta-GGA of Lebeda, Aschebrock and Kümmel), across one flat, ordered boundary that r²SCAN relaxed from potentials' proposals. The resistance leaves out the perfect crystals' ballistic one. We found no usable measurement of what a known amount of an impurity adds to a boundary's resistance. On elemental metals' clean boundaries this method missed its lab check, as in earlier studies, since real polycrystals resisted up to several times as much. The guests are an ordered array, relaxed from the lowest site that a dilute search found."}, {"for": ["Co", "Mn", "Ni"], "about": "The resistance leaves out the perfect crystals' ballistic one. We found no usable measurement of what a known amount of an impurity adds to a boundary's resistance. On elemental metals' clean boundaries this method missed its lab check, as in earlier studies, since real polycrystals resisted up to several times as much. The guests are an ordered array, relaxed from the lowest site that a dilute search found."}], "members": [{"member": "Ag", "note": "The clean boundary has 0.503 fΩ m² in r²SCAN. In r²SCAN and PBEsol and LAK this cell or the clean one lacks the second, refined self-consistent run, so their difference is less sure.", "r²SCAN": 0.008, "PBEsol": 0.008, "LAK": 0.008}, {"member": "Al", "note": "The clean boundary has 0.503 fΩ m² in r²SCAN. In r²SCAN and PBEsol and LAK this cell or the clean one lacks the second, refined self-consistent run, so their difference is less sure.", "r²SCAN": -0.008, "PBEsol": -0.007, "LAK": -0.008}, {"member": "B", "note": "The clean boundary has 0.503 fΩ m² in r²SCAN. In r²SCAN and PBEsol and LAK this cell or the clean one lacks the second, refined self-consistent run, so their difference is less sure.", "r²SCAN": -0.008, "PBEsol": -0.009, "LAK": -0.007}, {"member": "C", "note": "The clean boundary has 0.503 fΩ m² in r²SCAN. In r²SCAN and PBEsol and LAK this cell or the clean one lacks the second, refined self-consistent run, so their difference is less sure.", "r²SCAN": -0.01, "PBEsol": -0.009, "LAK": -0.01}, {"member": "Cl", "note": "The clean boundary has 0.503 fΩ m² in r²SCAN. In r²SCAN and PBEsol and LAK this cell or the clean one lacks the second, refined self-consistent run, so their difference is less sure.", "r²SCAN": 0.019, "PBEsol": 0.017, "LAK": 0.022}, {"member": "Co", "r²SCAN": -0.001, "PBEsol": -0.002, "LDA": -0.002}, {"member": "Cu", "note": "The clean boundary has 0.503 fΩ m² in r²SCAN. In r²SCAN and PBEsol and LAK this cell or the clean one lacks the second, refined self-consistent run, so their difference is less sure.", "r²SCAN": -0.015, "PBEsol": -0.014, "LAK": -0.016}, {"member": "F", "note": "The clean boundary has 0.503 fΩ m² in r²SCAN. In r²SCAN and PBEsol and LAK this cell or the clean one lacks the second, refined self-consistent run, so their difference is less sure.", "r²SCAN": 0.023, "PBEsol": 0.021, "LAK": 0.024}, {"member": "H", "note": "The clean boundary has 0.503 fΩ m² in r²SCAN. In r²SCAN and PBEsol and LAK this cell or the clean one lacks the second, refined self-consistent run, so their difference is less sure.", "r²SCAN": -0.003, "PBEsol": -0.003, "LAK": -0.003}, {"member": "Mg", "note": "The clean boundary has 0.503 fΩ m² in r²SCAN. In r²SCAN and PBEsol and LAK this cell or the clean one lacks the second, refined self-consistent run, so their difference is less sure.", "r²SCAN": 0.032, "PBEsol": 0.033, "LAK": 0.032}, {"member": "Mn", "r²SCAN": 0.038, "PBEsol": 0.03, "LDA": 0.027}, {"member": "Mo", "note": "The clean boundary has 0.503 fΩ m² in r²SCAN. In r²SCAN the guest hardly binds to this boundary, if at all, so it wouldn't gather there. Its site lies 2.9 Å from the plane, inside a grain. In r²SCAN and PBEsol and LAK this cell or the clean one lacks the second, refined self-consistent run, so their difference is less sure.", "r²SCAN": 0.046, "PBEsol": 0.047, "LAK": 0.043}, {"member": "N", "note": "The clean boundary has 0.503 fΩ m² in r²SCAN. In r²SCAN and PBEsol and LAK this cell or the clean one lacks the second, refined self-consistent run, so their difference is less sure.", "r²SCAN": -0.006, "PBEsol": -0.005, "LAK": -0.006}, {"member": "Ni", "r²SCAN": -0.01, "PBEsol": -0.012, "LDA": -0.012}, {"member": "O", "note": "The clean boundary has 0.503 fΩ m² in r²SCAN. In r²SCAN and PBEsol and LAK this cell or the clean one lacks the second, refined self-consistent run, so their difference is less sure.", "r²SCAN": -0.025, "PBEsol": -0.03, "LAK": -0.02}, {"member": "P", "note": "The clean boundary has 0.503 fΩ m² in r²SCAN. In r²SCAN and PBEsol and LAK this cell or the clean one lacks the second, refined self-consistent run, so their difference is less sure.", "r²SCAN": -0.018, "PBEsol": -0.02, "LAK": -0.016}, {"member": "Ru", "note": "The clean boundary has 0.503 fΩ m² in r²SCAN. In r²SCAN and PBEsol and LAK this cell or the clean one lacks the second, refined self-consistent run, so their difference is less sure.", "r²SCAN": 0.014, "PBEsol": 0.013, "LAK": 0.014}, {"member": "S", "note": "The clean boundary has 0.503 fΩ m² in r²SCAN. In r²SCAN and PBEsol and LAK this cell or the clean one lacks the second, refined self-consistent run, so their difference is less sure.", "r²SCAN": 0.008, "PBEsol": 0.008, "LAK": 0.008}, {"member": "Si", "note": "The clean boundary has 0.503 fΩ m² in r²SCAN. In r²SCAN and PBEsol and LAK this cell or the clean one lacks the second, refined self-consistent run, so their difference is less sure.", "r²SCAN": -0.012, "PBEsol": -0.011, "LAK": -0.012}, {"member": "Sn", "note": "The clean boundary has 0.503 fΩ m² in r²SCAN. In r²SCAN and PBEsol and LAK this cell or the clean one lacks the second, refined self-consistent run, so their difference is less sure.", "r²SCAN": 0.027, "PBEsol": 0.028, "LAK": 0.028}, {"member": "Ta", "note": "The clean boundary has 0.503 fΩ m² in r²SCAN. In r²SCAN and PBEsol and LAK this cell or the clean one lacks the second, refined self-consistent run, so their difference is less sure.", "r²SCAN": 0.031, "PBEsol": 0.03, "LAK": 0.031}, {"member": "Ti", "note": "The clean boundary has 0.503 fΩ m² in r²SCAN. In r²SCAN the guest hardly binds to this boundary, if at all, so it wouldn't gather there. Its site lies 1.8 Å from the plane. In r²SCAN and PBEsol and LAK this cell or the clean one lacks the second, refined self-consistent run, so their difference is less sure.", "r²SCAN": 0.031, "PBEsol": 0.032, "LAK": 0.031}, {"member": "W", "note": "The clean boundary has 0.503 fΩ m² in r²SCAN. In r²SCAN the guest hardly binds to this boundary, if at all, so it wouldn't gather there. Its site lies 2.9 Å from the plane, inside a grain. In r²SCAN and PBEsol and LAK this cell or the clean one lacks the second, refined self-consistent run, so their difference is less sure.", "r²SCAN": 0.049, "PBEsol": 0.051, "LAK": 0.047}, {"member": "Zn", "note": "The clean boundary has 0.503 fΩ m² in r²SCAN. In r²SCAN and PBEsol and LAK this cell or the clean one lacks the second, refined self-consistent run, so their difference is less sure.", "r²SCAN": -0.01, "PBEsol": -0.009, "LAK": -0.01}], "agreement": {"margin": 0.015, "PBEsol against r²SCAN": {"on_each_member's_sign": {"agree": 11, "disagree": 0, "too_close_to_tell": 13}, "on_each_pair's_order": {"agree": 170, "disagree": 0, "too_close_to_tell": 106}, "mean_difference": -0.000542, "mean_absolute_difference_as_percent_of_the_mean_size": 8.2, "mean_absolute_difference_in_changes_between_members_as_percent_of_their_mean_size": 8.8}, "LAK against r²SCAN": {"on_each_member's_sign": {"agree": 10, "disagree": 0, "too_close_to_tell": 11}, "on_each_pair's_order": {"agree": 129, "disagree": 0, "too_close_to_tell": 81}, "mean_difference": 0.000333, "mean_absolute_difference_as_percent_of_the_mean_size": 4.7, "mean_absolute_difference_in_changes_between_members_as_percent_of_their_mean_size": 6.2}, "LDA against r²SCAN": {"on_each_member's_sign": {"agree": 1, "disagree": 0, "too_close_to_tell": 2}, "on_each_pair's_order": {"agree": 2, "disagree": 0, "too_close_to_tell": 1}, "mean_difference": -0.00467, "mean_absolute_difference_as_percent_of_the_mean_size": 28.6, "mean_absolute_difference_in_changes_between_members_as_percent_of_their_mean_size": 20.8}}}, {"quantity": "the added specific resistance at 3.7 guests per nm², in fΩ m²", "methods_and_checks": [{"for": ["Ag", "Al", "B", "C", "Cl", "Cu", "F", "H", "Mg", "Mo", "N", "O", "P", "Ru", "S", "Si", "Sn", "Ta", "Ti", "W", "Zn"], "about": "Landauer transmission from plane-wave DFT, in r²SCAN, PBEsol and LAK (the meta-GGA of Lebeda, Aschebrock and Kümmel), across one flat, ordered boundary that r²SCAN relaxed from potentials' proposals. The resistance leaves out the perfect crystals' ballistic one. We found no usable measurement of what a known amount of an impurity adds to a boundary's resistance. On elemental metals' clean boundaries this method missed its lab check, as in earlier studies, since real polycrystals resisted up to several times as much. The guests are an ordered array, relaxed from the lowest site that a dilute search found."}, {"for": ["Co", "Mn", "Ni"], "about": "The resistance leaves out the perfect crystals' ballistic one. We found no usable measurement of what a known amount of an impurity adds to a boundary's resistance. On elemental metals' clean boundaries this method missed its lab check, as in earlier studies, since real polycrystals resisted up to several times as much. The guests are an ordered array, relaxed from the lowest site that a dilute search found."}], "members": [{"member": "Ag", "note": "The clean boundary has 0.503 fΩ m² in r²SCAN. From its start at the searched site the grains slid by 1.1 Å, and neighbours' distances changed by up to 0.9 Å. So the boundary has changed its form, and the added resistance includes that. In r²SCAN and PBEsol and LAK this cell or the clean one lacks the second, refined self-consistent run, so their difference is less sure.", "r²SCAN": -0.01, "PBEsol": -0.004, "LAK": -0.012}, {"member": "Al", "note": "The clean boundary has 0.503 fΩ m² in r²SCAN. From its start at the searched site the grains slid by 1.0 Å, and neighbours' distances changed by up to 0.9 Å. So the boundary has changed its form, and the added resistance includes that. In r²SCAN and PBEsol and LAK this cell or the clean one lacks the second, refined self-consistent run, so their difference is less sure.", "r²SCAN": -0.008, "PBEsol": -0.006, "LAK": -0.005}, {"member": "B", "note": "The clean boundary has 0.503 fΩ m² in r²SCAN. In r²SCAN and PBEsol and LAK this cell or the clean one lacks the second, refined self-consistent run, so their difference is less sure.", "r²SCAN": -0.023, "PBEsol": -0.025, "LAK": -0.018}, {"member": "C", "note": "The clean boundary has 0.503 fΩ m² in r²SCAN. In r²SCAN and PBEsol and LAK this cell or the clean one lacks the second, refined self-consistent run, so their difference is less sure.", "r²SCAN": -0.003, "PBEsol": 0.001, "LAK": -0.004}, {"member": "Cl", "note": "The clean boundary has 0.503 fΩ m² in r²SCAN. From its start at the searched site the grains slid by 0.5 Å, and neighbours' distances changed by up to 0.2 Å. So the boundary has changed its form, and the added resistance includes that. In r²SCAN and PBEsol and LAK this cell or the clean one lacks the second, refined self-consistent run, so their difference is less sure.", "r²SCAN": 0.034, "PBEsol": 0.026, "LAK": 0.046}, {"member": "Co", "r²SCAN": -0.022, "PBEsol": -0.029, "LDA": -0.031}, {"member": "Cu", "note": "The clean boundary has 0.503 fΩ m² in r²SCAN. In r²SCAN and PBEsol and LAK this cell or the clean one lacks the second, refined self-consistent run, so their difference is less sure.", "r²SCAN": -0.054, "PBEsol": -0.05, "LAK": -0.053}, {"member": "F", "note": "The clean boundary has 0.503 fΩ m² in r²SCAN. From its start at the searched site the grains slid by 0.5 Å, and neighbours' distances changed by up to 0.6 Å. So the boundary has changed its form, and the added resistance includes that. In r²SCAN and PBEsol and LAK this cell or the clean one lacks the second, refined self-consistent run, so their difference is less sure.", "r²SCAN": 0.1, "PBEsol": 0.095, "LAK": 0.104}, {"member": "H", "note": "The clean boundary has 0.503 fΩ m² in r²SCAN. In r²SCAN and PBEsol and LAK this cell or the clean one lacks the second, refined self-consistent run, so their difference is less sure.", "r²SCAN": -0.013, "PBEsol": -0.014, "LAK": -0.01}, {"member": "Mg", "note": "The clean boundary has 0.503 fΩ m² in r²SCAN. From its start at the searched site the grains slid by 0.4 Å, and neighbours' distances changed by up to 0.3 Å. So the boundary has changed its form, and the added resistance includes that. In r²SCAN and PBEsol and LAK this cell or the clean one lacks the second, refined self-consistent run, so their difference is less sure.", "r²SCAN": 0.152, "PBEsol": 0.151, "LAK": 0.156}, {"member": "Mn", "r²SCAN": 0.136, "PBEsol": 0.108, "LDA": 0.098}, {"member": "Mo", "note": "The clean boundary has 0.503 fΩ m² in r²SCAN. In r²SCAN the guest hardly binds to this boundary, if at all, so it wouldn't gather there. Its site lies 2.9 Å from the plane, inside a grain. In r²SCAN and PBEsol and LAK this cell or the clean one lacks the second, refined self-consistent run, so their difference is less sure.", "r²SCAN": 0.155, "PBEsol": 0.157, "LAK": 0.153}, {"member": "N", "note": "The clean boundary has 0.503 fΩ m² in r²SCAN. In r²SCAN and PBEsol and LAK this cell or the clean one lacks the second, refined self-consistent run, so their difference is less sure.", "r²SCAN": 0.011, "PBEsol": 0.013, "LAK": 0.012}, {"member": "Ni", "r²SCAN": -0.043, "PBEsol": -0.048, "LDA": -0.049}, {"member": "O", "note": "The clean boundary has 0.503 fΩ m² in r²SCAN. From its start at the searched site the grains slid by 1.6 Å, and neighbours' distances changed by up to 1.6 Å. So the boundary has changed its form, and the added resistance includes that. In r²SCAN and PBEsol and LAK this cell or the clean one lacks the second, refined self-consistent run, so their difference is less sure.", "r²SCAN": -0.059, "PBEsol": -0.067, "LAK": -0.047}, {"member": "P", "note": "The clean boundary has 0.503 fΩ m² in r²SCAN. In r²SCAN and PBEsol and LAK this cell or the clean one lacks the second, refined self-consistent run, so their difference is less sure.", "r²SCAN": -0.01, "PBEsol": -0.011, "LAK": -0.002}, {"member": "Ru", "note": "The clean boundary has 0.503 fΩ m² in r²SCAN. In r²SCAN and PBEsol and LAK this cell or the clean one lacks the second, refined self-consistent run, so their difference is less sure.", "r²SCAN": 0.036, "PBEsol": 0.034, "LAK": 0.04}, {"member": "S", "note": "The clean boundary has 0.503 fΩ m² in r²SCAN. From its start at the searched site the grains slid by 0.5 Å, and neighbours' distances changed by up to 0.2 Å. So the boundary has changed its form, and the added resistance includes that. In r²SCAN and PBEsol and LAK this cell or the clean one lacks the second, refined self-consistent run, so their difference is less sure.", "r²SCAN": 0.047, "PBEsol": 0.045, "LAK": 0.054}, {"member": "Si", "note": "The clean boundary has 0.503 fΩ m² in r²SCAN. From its start at the searched site the grains slid by 1.1 Å, and neighbours' distances changed by up to 0.9 Å. So the boundary has changed its form, and the added resistance includes that. In r²SCAN and PBEsol and LAK this cell or the clean one lacks the second, refined self-consistent run, so their difference is less sure.", "r²SCAN": -0.051, "PBEsol": -0.047, "LAK": -0.049}, {"member": "Sn", "note": "The clean boundary has 0.503 fΩ m² in r²SCAN. In r²SCAN and PBEsol and LAK this cell or the clean one lacks the second, refined self-consistent run, so their difference is less sure.", "r²SCAN": 0.111, "PBEsol": 0.114, "LAK": 0.112}, {"member": "Ta", "note": "The clean boundary has 0.503 fΩ m² in r²SCAN. In r²SCAN and PBEsol and LAK this cell or the clean one lacks the second, refined self-consistent run, so their difference is less sure.", "r²SCAN": 0.124, "PBEsol": 0.121, "LAK": 0.132}, {"member": "Ti", "note": "The clean boundary has 0.503 fΩ m² in r²SCAN. In r²SCAN the guest hardly binds to this boundary, if at all, so it wouldn't gather there. Its site lies 1.8 Å from the plane. In r²SCAN and PBEsol and LAK this cell or the clean one lacks the second, refined self-consistent run, so their difference is less sure.", "r²SCAN": 0.127, "PBEsol": 0.125, "LAK": 0.13}, {"member": "W", "note": "The clean boundary has 0.503 fΩ m² in r²SCAN. In r²SCAN the guest hardly binds to this boundary, if at all, so it wouldn't gather there. Its site lies 2.9 Å from the plane, inside a grain. In r²SCAN and PBEsol and LAK this cell or the clean one lacks the second, refined self-consistent run, so their difference is less sure.", "r²SCAN": 0.172, "PBEsol": 0.174, "LAK": 0.174}, {"member": "Zn", "note": "The clean boundary has 0.503 fΩ m² in r²SCAN. In r²SCAN and PBEsol and LAK this cell or the clean one lacks the second, refined self-consistent run, so their difference is less sure.", "r²SCAN": -0.02, "PBEsol": -0.018, "LAK": -0.018}], "agreement": {"margin": 0.015, "PBEsol against r²SCAN": {"on_each_member's_sign": {"agree": 18, "disagree": 0, "too_close_to_tell": 6}, "on_each_pair's_order": {"agree": 232, "disagree": 0, "too_close_to_tell": 44}, "mean_difference": -0.00183, "mean_absolute_difference_as_percent_of_the_mean_size": 7.0, "mean_absolute_difference_in_changes_between_members_as_percent_of_their_mean_size": 7.5}, "LAK against r²SCAN": {"on_each_member's_sign": {"agree": 15, "disagree": 0, "too_close_to_tell": 6}, "on_each_pair's_order": {"agree": 177, "disagree": 0, "too_close_to_tell": 33}, "mean_difference": 0.00367, "mean_absolute_difference_as_percent_of_the_mean_size": 6.6, "mean_absolute_difference_in_changes_between_members_as_percent_of_their_mean_size": 5.1}, "LDA against r²SCAN": {"on_each_member's_sign": {"agree": 3, "disagree": 0}, "on_each_pair's_order": {"agree": 3, "disagree": 0}, "mean_difference": -0.0177, "mean_absolute_difference_as_percent_of_the_mean_size": 26.4, "mean_absolute_difference_in_changes_between_members_as_percent_of_their_mean_size": 17.9}}}]}